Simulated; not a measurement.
{"formula": "Y3SnC", "space_group": "Pm-3m", "property": "phonon-limited electrical resistivity", "method": {"name": "Harmonic phonons and their coupling to the electrons by linear response in r²SCAN, without spin–orbit coupling, and then the Boltzmann equation, whose result our own script scales to the converged plasma energy", "program": "dft", "known_error": "In our tests it gave 0.35 to 1.6 times the measured resistivities of 37 compounds, and typically 0.85 times."}, "notes": ["The mesh of phonons stands for a supercell 15 Å wide. The electrons' smearing of 0.4 eV, with which the phonons were calculated, can hide a weak charge-density wave. For the sums over the Fermi surface, the phonons and their coupling were interpolated onto a much denser mesh.", "The wire is a square one along an edge of the cubic cell, whose walls scatter every electron diffusely. Wires in other directions may differ: in our two tests on cubic metals, they gave up to 7% more in NiAl, and about twice as much in ReO₃.", "In our tests on 20 superconductors, λ in r²SCAN was typically 1.5 times the value inferred from experiment."], "caution": "Some of these results are doubtful; see the notes after them.", "values": {"resistivity_300K_microohm_cm": 33, "resistivity_rise_300K_percent_per_K": 0.38, "resistivity_77K_microohm_cm": 5.0, "resistivity_of_8nm_wire_along_best_of_three_axes_300K_microohm_cm": 68, "current_weighted_mean_free_path_300K_nm": 7.0, "drude_lifetime_300K_fs": 15, "electronic_thermal_conductivity_by_wiedemann_franz_300K_W_per_m_K": 22, "plasma_energy_eV": 3.1, "root_mean_square_fermi_speed_1e6_m_per_s": 0.45, "states_of_both_spins_at_fermi_level_per_eV_per_atom": 0.44, "electron_phonon_coupling_lambda": 0.27, "transport_electron_phonon_coupling": 0.3, "phonon_energy_below_which_half_of_the_transport_coupling_lies_meV": 17, "phonon_energy_below_which_half_of_the_resistivity_at_77K_lies_meV": 14}, "structure": {"cell": {"a": 4.887}, "sites": [["Y", "3c", 0, 0.5, 0.5], ["Sn", "1a", 0, 0, 0], ["C", "1b", 0.5, 0.5, 0.5]], "relaxed_in": "r²SCAN", "starting_structure": "a calculated one from the Materials Project"}, "ground_state": {"method": "r²SCAN", "program": "dft", "energy_above_hull_meV_per_atom": 0, "magnetic_order": "none"}, "notes_on_the_results": {"notes": ["In μΩ cm, the resistivity is 1207 times the transport coupling, λ_tr, over the square of the plasma energy in eV, times 0.93 for how fully 300 K excites the phonons, and times 0.97 for the rest: the current favours the states that scatter least, and the bands change within kT of the Fermi level. The rise with temperature and the value at 77 K are by Ziman's formula, which at 77 K lay 10 to 80% above the full Boltzmann equation in our tests.", "The mean free path isn't scaled to the converged plasma energy, and its convergence with the mesh for the Fermi surface wasn't checked. With an eighth of the points on the mesh for the Fermi surface, the resistivity comes out within 1%, and the wire's differs by under 1%. The full mesh's density of states is within 3% of the converged one. The phonons' own mesh wasn't refined. The phonons were calculated directly at none of the wavevectors that would double the primitive cell, so an instability there could be missed."]}, "run_times": {"this_property": ["r²SCAN single point, 2 runs (5 atoms): 4 s (5×5×5 k-mesh) and 6 s (686 k-points) on 4 vCPUs (AMD EPYC).", "r²SCAN relaxation (5 atoms, 500 k-points, 2 steps): 6 s on 4 vCPUs (AMD EPYC).", "r²SCAN DFPT electron–phonon coupling with its ground state, Boltzmann resistivity and Eliashberg equations (5 atoms, 6×6×6 k-mesh, 3×3×3 q-mesh, 18×18×18 fine k- and q-mesh): 3.9 min on 16 vCPUs (AMD EPYC).", "Together these used 63 vCPU-minutes."]}}